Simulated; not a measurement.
{"material": "amorphous SiO₂/largely crystalline HfO₂ with an oxide layer of 75% Sr and 25% Ti", "family": "dipole layers between amorphous silica and largely crystalline hafnia", "design": {"dopant": "Ti", "codopant": "Sr", "share": 75}, "added_cations_1e14_per_cm2": {"Sr": 5.44, "Ti": 1.81}, "method": "Learned potentials made this structure. NEP89 quenched the two films, and PET-MAD relaxed them, and then, with every mass set to 25 u, melted the middle of the stack at 5000 K, held it at 3200 K for 4.5 ps, cooled it to 1400 K in 9 ps and then to 100 K, and relaxed it. r²SCAN at 500 eV (PAW, Γ point, dipole correction) then relaxed it for up to 12 steps, towards 0.12 eV/Å. Atoms tagged 0 stayed where the potentials put them, and those tagged 2 moved as one body. The undoped stacks' and crystalline oxides' values were calculated beforehand in the DFT code, with the same PAW files. A threshold shift is the vacuum step of a blank, which is the same stack with a layer of HfO₂, less this stack's.", "check_against_measurements": "This method missed its check: for six elements, differences between mean shifts were 0.32 V off, where 0.25 was allowed and predicting no change gives 0.44. That supports a large change's direction, and not its size. The other quantities are unchecked. Measured with Sr alone, in other stacks: the most negative of five caps of unknown dose (Kirsch et al., Applied Physics Letters, 2008), whose shifts were 0.25 to 0.6 V in size (Sivasubramani et al., VLSI Symposium 2007). Measured with Ti alone, in other stacks: about +0.25 V for 1 nm of its oxide (Maeng et al., Applied Physics Letters 96, 082905, 2010).", "limits": "There is no silicon channel, gate metal or fixed charge, and the layer was put at the interface by hand. The potentials have no explicit long-range electrostatics. PET-MAD's energies favour large dipoles more than r²SCAN's do, so it probably exaggerates differences between layers. The slab's free faces can set its gap. The melt's height is fixed by an assumed volume for each oxide, which the added thickness mostly repeats.", "note": "This is one small glass. Its step scatters from glass to glass by 0.6 to 1.2 V, depending on the layer, so only the mean of many is a prediction. A state's shares are as the DFT code divides it among the atoms, and another division would give other shares.", "zero_of_the_shifts": "The blank only adds HfO₂ to HfO₂, which should shift nothing, yet its vacuum step lies 0.26 ± 0.05 V from that of the stack with no layer, for an unknown cause. So the zero of these shifts is unsure by about that much, and those from the blank were mostly more negative than the measured ones.", "threshold_shift_of_all_cells_V": {"mean": -0.927, "standard_error": 0.08, "cells": 128, "mean_from_the_stack_with_no_layer": -0.662}, "r2SCAN": {"vacuum_step_hafnia_less_silica_eV": -0.883, "slab_gap_eV": 3.368, "highest_filled_state_shares": {"Si": 0.0, "O": 0.94, "Hf": 0.05, "Sr": 0.01, "Ti": 0.0}, "lowest_empty_state_shares": {"Si": 0.02, "O": 0.22, "Hf": 0.0, "Sr": 0.01, "Ti": 0.75}, "threshold_shift_V": -1.519, "largest_force_left_eV_per_angstrom": 0.094, "dopants": {"Sr": {"effective_coordination_number": 4.68, "oxygen_bond_angstrom": 2.48, "share_of_its_oxygens_on_Si": 0.43, "share_of_its_oxygens_on_Hf": 0.52}, "Ti": {"effective_coordination_number": 4.03, "oxygen_bond_angstrom": 1.85, "share_of_its_oxygens_on_Si": 0.56, "share_of_its_oxygens_on_Hf": 0.33}}, "Si_O_Si_bridges": 43, "oxygens_on_one_Si": 10, "O_O_bonds": 0}, "structure_from_the_learned_potentials": {"cell_angstrom": [10.5, 10.5, 29.0], "elements": "Si O O O O O Si Si Si O O Si O O O O Si O Si O O Si Si O O O Si O O Si O O Si Si O Si O Si O O Si Si Si O O O O O Si O O O O O O O O O Si O O O Si O Si O Si O O O Si O Hf Hf Hf O O O O O O O O O O O O Hf Hf Hf O O Hf Hf Hf O Hf Hf O Hf Hf O O O O O Hf O O O Hf Hf O Hf O O O Hf O Hf O O O O O O O O Hf O O O O O O Hf Hf Hf O Hf O O O O O Sr O O Sr Sr Sr O Ti O O O O O Sr O Sr Ti", "tags": "111000101110100101011000000101000111100011001001010100101011011010010101222211222112211111121122212121211122111121112212211112222212212122211122111111111111111111", "positions_angstrom": [[10.016, 6.551, 10.901], [9.106, 5.617, 9.931], [4.338, 0.463, 9.949], [1.648, 9.165, 5.679], [3.771, 7.743, 5.301], [7.476, 1.032, 5.942], [9.661, 2.889, 12.516], [8.667, 5.42, 8.356], [5.612, 4.572, 12.732], [0.412, 1.979, 13.014], [6.315, 0.343, 12.452], [5.131, 8.196, 6.088], [10.384, 9.481, 12.55], [7.151, 5.95, 8.236], [3.136, 3.356, 7.245], [5.198, 4.453, 14.261], [9.757, 3.975, 6.333], [5.748, 3.033, 12.107], [4.71, 3.02, 7.217], [2.929, 1.16, 13.143], [1.747, 4.339, 9.392], [0.182, 9.459, 6.295], [2.316, 7.725, 5.998], [6.136, 0.165, 7.965], [9.752, 8.157, 5.958], [8.655, 4.036, 7.522], [6.038, 0.501, 6.405], [0.028, 0.202, 10.251], [9.465, 2.635, 5.528], [1.192, 4.25, 10.89], [4.958, 1.707, 6.279], [1.26, 6.576, 5.578], [10.224, 6.617, 6.143], [7.05, 9.392, 12.211], [9.378, 3.988, 13.729], [6.742, 1.793, 11.75], [8.185, 9.536, 11.029], [5.891, 5.716, 7.247], [1.317, 1.88, 8.546], [0.708, 3.971, 7.05], [5.531, 1.168, 9.199], [2.054, 2.481, 13.069], [0.189, 0.71, 8.705], [9.818, 6.382, 7.714], [4.753, 5.741, 11.899], [0.458, 9.828, 7.871], [9.933, 0.17, 5.58], [6.819, 1.503, 10.178], [9.016, 1.282, 6.296], [10.231, 3.539, 11.129], [6.062, 6.858, 6.073], [10.299, 8.056, 10.333], [9.345, 1.273, 7.916], [4.539, 5.926, 8.138], [3.882, 7.579, 10.053], [2.402, 7.455, 7.608], [6.189, 8.879, 15.775], [9.585, 5.311, 5.405], [9.792, 9.44, 11.026], [2.278, 3.432, 11.737], [4.741, 8.423, 7.659], [6.007, 8.206, 11.795], [9.575, 9.347, 13.988], [5.104, 2.772, 8.761], [4.566, 7.36, 11.586], [5.697, 9.625, 5.582], [1.774, 3.389, 8.115], [0.953, 5.819, 11.29], [5.662, 4.224, 6.647], [2.067, 3.49, 14.306], [3.788, 7.325, 8.415], [3.518, 8.025, 12.6], [4.224, 4.51, 23.259], [7.724, 9.763, 23.277], [5.973, 1.846, 22.162], [7.724, 0.731, 21.885], [2.454, 7.317, 20.003], [2.596, 1.105, 16.352], [5.975, 8.468, 23.646], [4.225, 3.257, 21.674], [7.727, 8.512, 21.692], [7.419, 7.23, 17.926], [5.764, 1.614, 16.145], [5.971, 5.658, 23.692], [5.97, 0.412, 23.698], [4.11, 2.244, 18.151], [5.973, 2.185, 19.881], [2.545, 6.127, 17.994], [4.063, 8.658, 19.573], [5.879, 6.026, 18.518], [5.983, 7.629, 20.008], [4.224, 0.73, 21.877], [7.797, 8.018, 16.127], [0.536, 3.398, 19.61], [4.223, 9.765, 23.274], [0.723, 0.731, 21.878], [0.723, 4.512, 23.264], [7.72, 3.525, 19.438], [4.226, 8.51, 21.69], [5.929, 1.101, 18.042], [7.722, 4.51, 23.262], [0.751, 10.109, 17.831], [2.474, 0.414, 23.695], [9.465, 4.503, 19.344], [9.808, 8.018, 14.949], [2.164, 4.592, 19.291], [2.475, 7.1, 22.171], [9.47, 3.218, 23.637], [7.952, 2.076, 17.843], [0.548, 2.076, 18.079], [4.145, 3.559, 19.606], [0.704, 8.593, 19.558], [9.477, 8.471, 23.648], [7.953, 8.485, 19.504], [0.922, 7.513, 17.767], [9.005, 9.175, 17.336], [7.724, 5.986, 21.879], [9.473, 1.849, 22.166], [4.208, 7.357, 18.043], [9.475, 7.102, 22.172], [2.475, 5.659, 23.692], [4.42, 10.202, 18.286], [7.274, 10.28, 18.875], [9.555, 7.342, 20.047], [2.456, 2.137, 20.052], [2.475, 3.219, 23.63], [0.719, 3.258, 21.68], [9.475, 0.414, 23.699], [2.474, 1.848, 22.16], [7.723, 3.259, 21.677], [7.147, 5.119, 12.555], [9.473, 5.659, 23.692], [0.725, 5.983, 21.878], [4.298, 4.859, 17.988], [0.724, 8.509, 21.69], [9.334, 0.609, 18.45], [0.724, 9.765, 23.273], [5.974, 7.101, 22.17], [5.972, 3.216, 23.631], [2.502, 0.877, 18.32], [9.37, 2.005, 20.058], [2.272, 5.467, 16.234], [4.225, 5.984, 21.873], [2.474, 8.471, 23.644], [1.973, 8.643, 15.462], [0.58, 2.014, 15.624], [7.049, 4.551, 17.784], [9.603, 9.84, 19.927], [2.775, 10.096, 11.338], [7.244, 3.461, 15.728], [4.188, 10.16, 15.159], [7.975, 9.124, 13.557], [8.492, 5.669, 13.544], [5.933, 4.764, 20.051], [9.354, 6.768, 12.361], [2.378, 9.828, 19.735], [7.846, 6.124, 15.118], [8.269, 2.097, 12.307], [3.808, 3.376, 15.959], [9.975, 10.491, 15.029], [2.293, 6.371, 14.093], [0.535, 8.814, 16.41]]}, "structure_after_r2SCAN": {"cell_angstrom": [10.5, 10.5, 29.0], "elements": "Si O O O O O Si Si Si O O Si O O O O Si O Si O O Si Si O O O Si O O Si O O Si Si O Si O Si O O Si Si Si O O O O O Si O O O O O O O O O Si O O O Si O Si O Si O O O Si O Hf Hf Hf O O O O O O O O O O O O Hf Hf Hf O O Hf Hf Hf O Hf Hf O Hf Hf O O O O O Hf O O O Hf Hf O Hf O O O Hf O Hf O O O O O O O O Hf O O O O O O Hf Hf Hf O Hf O O O O O Sr O O Sr Sr Sr O Ti O O O O O Sr O Sr Ti", "tags": "111000101110100101011000000101000111100011001001010100101011011010010101222211222112211111121122212121211122111121112212211112222212212122211122111111111111111111", "positions_angstrom": [[9.979, 6.512, 10.919], [9.078, 5.599, 9.929], [4.312, 0.46, 9.899], [1.648, 9.165, 5.679], [3.771, 7.743, 5.301], [7.476, 1.032, 5.942], [9.55, 2.848, 12.456], [8.667, 5.42, 8.356], [5.5, 4.532, 12.663], [0.256, 1.865, 12.909], [6.196, 0.329, 12.369], [5.131, 8.196, 6.088], [10.256, 9.438, 12.524], [7.151, 5.95, 8.236], [3.136, 3.356, 7.245], [5.082, 4.382, 14.184], [9.757, 3.975, 6.333], [5.63, 3.004, 12.015], [4.71, 3.02, 7.217], [2.78, 1.034, 13.08], [1.702, 4.344, 9.386], [0.182, 9.459, 6.295], [2.316, 7.725, 5.998], [6.136, 0.165, 7.965], [9.752, 8.157, 5.958], [8.655, 4.036, 7.522], [6.038, 0.501, 6.405], [-0.034, 0.167, 10.232], [9.465, 2.635, 5.528], [1.13, 4.193, 10.879], [4.958, 1.707, 6.279], [1.26, 6.576, 5.578], [10.224, 6.617, 6.143], [6.916, 9.375, 12.151], [9.279, 3.923, 13.698], [6.644, 1.777, 11.7], [8.086, 9.482, 10.988], [5.891, 5.716, 7.247], [1.317, 1.88, 8.546], [0.708, 3.971, 7.05], [5.515, 1.166, 9.178], [1.896, 2.348, 13.002], [0.189, 0.71, 8.705], [9.818, 6.382, 7.714], [4.675, 5.703, 11.819], [0.458, 9.828, 7.871], [9.933, 0.17, 5.58], [6.806, 1.493, 10.134], [9.016, 1.282, 6.296], [10.138, 3.528, 11.093], [6.062, 6.858, 6.073], [10.246, 8.017, 10.338], [9.345, 1.273, 7.916], [4.539, 5.926, 8.138], [3.813, 7.582, 10.037], [2.402, 7.455, 7.608], [5.799, 8.777, 15.53], [9.585, 5.311, 5.405], [9.699, 9.408, 10.991], [2.176, 3.259, 11.647], [4.741, 8.423, 7.659], [5.869, 8.19, 11.776], [9.403, 9.346, 13.929], [5.104, 2.772, 8.761], [4.443, 7.314, 11.586], [5.697, 9.625, 5.582], [1.774, 3.389, 8.115], [0.91, 5.766, 11.307], [5.662, 4.224, 6.647], [1.847, 3.394, 14.195], [3.788, 7.325, 8.415], [3.346, 7.958, 12.557], [3.701, 4.605, 23.147], [7.201, 9.857, 23.165], [5.451, 1.94, 22.05], [7.201, 0.825, 21.773], [1.949, 7.396, 19.888], [2.142, 1.202, 16.285], [5.453, 8.563, 23.534], [3.702, 3.352, 21.562], [7.205, 8.606, 21.58], [6.94, 7.339, 17.802], [5.315, 1.637, 16.076], [5.449, 5.752, 23.58], [5.448, 0.506, 23.586], [3.64, 2.355, 18.062], [5.475, 2.271, 19.803], [2.037, 6.22, 17.843], [3.551, 8.727, 19.463], [5.378, 6.118, 18.38], [5.464, 7.706, 19.893], [3.701, 0.824, 21.765], [7.429, 8.048, 15.991], [0.009, 3.482, 19.492], [3.701, 9.859, 23.162], [0.201, 0.826, 21.766], [0.201, 4.606, 23.153], [7.205, 3.618, 19.341], [3.703, 8.604, 21.579], [5.444, 1.187, 17.984], [7.2, 4.604, 23.151], [0.269, 10.217, 17.796], [1.951, 0.509, 23.583], [8.939, 4.591, 19.219], [9.658, 8.012, 14.859], [1.628, 4.676, 19.123], [1.953, 7.195, 22.06], [8.948, 3.313, 23.526], [7.449, 2.159, 17.765], [0.026, 2.181, 17.945], [3.619, 3.675, 19.499], [0.204, 8.683, 19.462], [8.954, 8.565, 23.536], [7.425, 8.559, 19.43], [0.441, 7.629, 17.666], [8.537, 9.361, 17.077], [7.202, 6.08, 21.767], [8.95, 1.943, 22.054], [3.696, 7.461, 17.913], [8.953, 7.196, 22.061], [1.953, 5.753, 23.58], [3.934, 10.291, 18.198], [6.778, 10.333, 18.74], [9.042, 7.434, 19.928], [1.938, 2.244, 19.934], [1.952, 3.313, 23.518], [0.196, 3.353, 21.568], [8.952, 0.508, 23.587], [1.951, 1.942, 22.049], [7.201, 3.353, 21.565], [7.052, 5.064, 12.502], [8.951, 5.753, 23.58], [0.203, 6.078, 21.766], [3.782, 4.974, 17.889], [0.202, 8.603, 21.579], [8.832, 0.686, 18.324], [0.201, 9.86, 23.161], [5.452, 7.195, 22.059], [5.45, 3.311, 23.52], [2.032, 0.971, 18.238], [8.865, 2.094, 19.949], [1.791, 5.573, 16.067], [3.702, 6.078, 21.762], [1.951, 8.565, 23.533], [1.688, 8.793, 15.478], [0.193, 2.2, 15.515], [6.506, 4.607, 17.648], [9.074, 9.91, 19.795], [2.744, 10.03, 11.236], [6.897, 3.44, 15.663], [3.818, 10.225, 15.145], [7.812, 9.125, 13.519], [8.379, 5.604, 13.525], [5.428, 4.872, 19.927], [9.325, 6.708, 12.384], [1.891, 9.915, 19.648], [7.681, 6.112, 15.048], [8.153, 2.071, 12.28], [3.482, 3.506, 15.863], [9.802, 10.504, 14.952], [1.684, 6.752, 14.04], [0.183, 8.991, 16.333]]}, "run_times": ["melt and quench of 2 cells with the learned potential PET-MAD, 64 runs (162 atoms): 2,042 to 5,028 s each on 4 vCPUs (AMD EPYC, Intel Xeon).", "r²SCAN relaxation, 128 runs (162 atoms): 118 to 1,230 s each on 16 vCPUs (AMD EPYC, Intel Xeon).", "HSE06 single point, 4 runs (162 atoms): 370 to 527 s each on 16 vCPUs (AMD EPYC)."]}